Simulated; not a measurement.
{"formula": "Mo6Fe11C5", "space_group": "C2/m", "property": "plasma frequency and Fermi velocity", "method": {"name": "r²SCAN", "program": "The DFT code and BoltzTraP2 26.3.1", "known_error": "In our tests on 28 metals, its plasma frequencies missed the measured ones by 13% in the median and were mostly too high, most of all in the magnets Fe and FeSn, at 1.7 and 2.6 times the measured."}, "notes": ["BoltzTraP2 interpolated the bands from 4888 irreducible k-points. The sums over the Fermi surface are at 300 K, without spin–orbit coupling. The plasma frequency is Drude's, unscreened. All electrons are taken to have one mean free path λ, which isn't calculated. Correlations that make electrons heavier are left out.", "These are the figures of the magnetic order that is given, and can change much with that order.", "The remaining notes are on the crystal's structure and ground state.", "r²SCAN puts the magnetic metals Cr, Fe and Co too low in energy beside many of their compounds, so one that has been made can seem unstable, most of all where that element is among its competing phases.", "r²SCAN can give a metal moments that are too large, or that the real one lacks, and can choose the wrong order."], "values": {"plasma_frequency_eV": 2.25, "rms_fermi_velocity_1e5_m_per_s": 1.94, "resistivity_times_mean_free_path_1e-16_ohm_m2": 20.3, "lowest_plasma_frequency_eV": 2.19, "highest_plasma_frequency_eV": 2.36, "resistivity_times_mean_free_path_along_best_axis_1e-16_ohm_m2": 18.7, "resistivity_times_mean_free_path_along_worst_axis_1e-16_ohm_m2": 21.8, "spin_polarisation_of_current_percent": 0}, "structure": {"cell": {"a": 10.959, "b": 7.647, "c": 6.72, "beta": 119.11}, "sites": [["Mo", "4i", 0.1116, 0, 0.7142], ["Mo", "8j", 0.1179, 0.3017, 0.9605], ["Fe", "2a", 0, 0, 0], ["Fe", "4h", 0, 0.3338, 0.5], ["Fe", "4i", 0.2655, 0, 0.2183], ["Fe", "4i", 0.3592, 0, 0.6794], ["Fe", "8j", 0.14, 0.1691, 0.3701], ["C", "2b", 0, 0.5, 0], ["C", "8j", 0.2053, 0.2413, 0.7137]], "relaxed_in": "r²SCAN", "starting_structure": "a calculated one from the Materials Project"}, "ground_state": {"method": "r²SCAN", "program": "dft", "energy_above_hull_meV_per_atom": 139, "magnetic_order": "ferromagnetic"}, "notes_on_the_results": {"notes": ["The plasma frequency is 2.36 eV along b, 2.21 at 12° from the normal to the ab plane and 2.19 at 12° from a, with a root mean square of 2.25.", "The resistivity times λ is 18.7 × 10⁻¹⁶ Ω m² along b, 20.6 at 6° from the normal to the ab plane and 21.8 at 6° from a, with a harmonic mean of 20.3.", "The mean plasma frequency is 1.59 eV for the majority spin and 1.60 eV for the minority spin, which add in squares. In these sums the two spins have 0.25 and 0.32 states per eV and atom, with root-mean-square velocities of 2.06 and 1.84 × 10⁵ m/s. With one relaxation time, the current's spin polarisation is 0%."]}, "run_times": {"this_property": ["r²SCAN single point with band energies, 39 runs (22 atoms, 384 k-points, spin-polarised): from 44 s (bands at 160 k-points) to 7.8 min (bands at 257 k-points) on 16 vCPUs, summing to 63 min.", "BoltzTraP2, band interpolation and Boltzmann transport, 4 runs (22 atoms): from 6 s (20 bands, 88 irreducible k-points) to 23 s (20 bands, 1,801 irreducible k-points) on 4 vCPUs (AMD EPYC), summing to 44 s.", "BoltzTraP2, band interpolation and Boltzmann transport (22 atoms, 20 bands, 4,888 irreducible k-points): 1.8 min on 32 vCPUs (AMD EPYC).", "Together these used 18 vCPU-hours."]}}